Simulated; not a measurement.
{"material": "amorphous Be₀.₈Ti₀.₂O₁.₂ on monolayer MoS₂", "family": "amorphous insulators on monolayer channels", "design": {"channel": "MoS2", "host": "Be", "guest": "Ti", "share": 0.2, "nitrogen": 0}, "what": "one periodic stack of amorphous Be₀.₈Ti₀.₂O₁.₂ and monolayer MoS₂, with two interfaces", "formula": "Be56Mo12Ti14H8O88S24", "method": "A stack is periodic, with one perfect trigonal prismatic sheet of 12 formula units between the two faces of a film of the insulator. The film was melted and quenched alone by the learned potential PET-MAD, with every mass set to 25 u, and four hydrogens on each face, which extra anions balance (two H₂O in an oxide). Restraints kept it within 21 Å, the anions apart, and each hydrogen on an anion near its face. That potential, with D3's dispersion, laid the sheet on the film and set the stack's height. Then r²SCAN+rVV10 relaxed its atoms for up to about eight steps at Γ, and r²SCAN at one other k-point lined up the sheet and the film's middle by the potentials at their atoms. The insulator's edges are medians over 6 cells of the glass alone, which PET-MAD quenched and r²SCAN relaxed. They are from PBE0 with 1/ε∞ of exact exchange, in one snapshot of PET-MAD's zero-point and 300 K vibrations. The sheet is cut from the 2H crystal, as r²SCAN+rVV10 relaxes that. Its edges are the free sheet's in HSE06, each moved as spin–orbit coupling moves r²SCAN's. The code is our DFT code, but for the crystal, the spin–orbit shifts and the glass's ε∞, which are VASP's.", "check_against_measurements": {"summary": "This method failed its check, against 20 barriers for holes by photoemission on MoS₂ and WS₂ of one or more layers. A change of insulator was 1.31 eV off (root mean square), where 0.5 was allowed and predicting no change gives 1.28. The values were 1.0 eV off, and the worst, one each of TiO₂ and ZnO, 2.5 eV. Three changes of channel on silica were 0.95 eV off, against 0.57. Six conduction edges by internal photoemission were from 0.4 eV too low to 1.4 eV too high. These figures are from before hydrogen was tethered to the anions in the melt. The channel's gap, which the barrier for electrons subtracts, is unchecked, as are the density, the permittivity and the bonds.", "properties": {}}, "caveats": ["The barriers rest on the dipoles of the film's faces, which the potential and the assumed amount of hydrogen set, and the standard errors leave that out. The potential feels no long-range field, and nothing keeps a film unpolarised. So a stack's barriers are for the film's middle, between faces whose own can differ by 2 eV. An insulator that is grown on a sheet may meet it quite differently, and its screening of the sheet's gap isn't included.", "A stack has a gap if r²SCAN gives it over 0.3 eV at its one k-point. The others are averaged in, and the mean is unsound if they are the majority.", "By our own rule, a cell is partly crystallised if its cations' strongest Bragg peak is over half a perfect crystal's. Glassy ones have 0.15 to 0.4 of it, and some lie between.", "The hybrid's gaps of these glasses can miss those of real films by about 2 eV either way. Silica's is 9.9 eV against a measured 8.9 (Afanas'ev and Stesmans, 2000).", "The quick quench leaves defects in some films, such as molecules of water, or silicon with under four anions."], "this_stack": {"electron_barrier_ev": 2.471, "hole_barrier_ev": 1.559, "r2scan_gap_at_one_k_point_ev": 1.987}, "mean_of_all_stacks": {"electron_barrier_ev": 1.985, "hole_barrier_ev": 2.051, "percent_with_a_gap": 100.0}, "partly_crystallised": false, "strongest_bragg_peak_of_the_cations": 0.133, "closest_pair_across_without_hydrogen": {"atoms": "S–Be", "angstrom": 2.37}, "hydrogens_on_no_anion": 0, "oxygens_with_two_or_more_hydrogens": 0, "quench_ps": 14.7, "structure_from_learned_potential": {"lattice_angstrom": [[11.0, 0.0, 0.0], [-5.5, 9.526, 0.0], [0.0, 0.0, 24.378]], "sites_fractional": [["Mo", 0.1434, 0.6775, 0.0647], ["S", 0.811, 0.3452, 0.0002], ["S", 0.8108, 0.3445, 0.1276], ["Mo", 0.3103, 0.0119, 0.0649], ["S", 0.9776, 0.678, 0.0007], ["S", 0.9766, 0.6775, 0.1283], ["Mo", 0.1433, 0.1777, 0.0639], ["S", 0.8118, 0.8439, 0.001], ["S", 0.8113, 0.8461, 0.1271], ["Mo", 0.3089, 0.5097, 0.0646], ["S", 0.9775, 0.178, 0.9998], ["S", 0.977, 0.1784, 0.1276], ["Mo", 0.4761, 0.8449, 0.0644], ["S", 0.1448, 0.5118, 0.0006], ["S", 0.1427, 0.5102, 0.1282], ["Mo", 0.4772, 0.3441, 0.0642], ["S", 0.1441, 0.0113, 0.0006], ["S", 0.1436, 0.0123, 0.1283], ["Mo", 0.6443, 0.677, 0.0646], ["S", 0.3104, 0.3446, 0.0003], ["S", 0.3096, 0.3437, 0.1278], ["Mo", 0.8114, 0.0123, 0.0636], ["S", 0.4766, 0.6761, 0.0021], ["S", 0.4762, 0.6786, 0.1273], ["Mo", 0.644, 0.1788, 0.0638], ["S", 0.3088, 0.8459, 0.0016], ["S", 0.3107, 0.8449, 0.1287], ["Mo", 0.8109, 0.511, 0.0642], ["S", 0.4766, 0.1776, 0.0003], ["S", 0.4785, 0.178, 0.1282], ["Mo", 0.9785, 0.8447, 0.0645], ["S", 0.6442, 0.5114, 0.0003], ["S", 0.6445, 0.5106, 0.128], ["Mo", 0.9772, 0.3442, 0.0638], ["S", 0.6422, 0.0112, 0.0005], ["S", 0.6445, 0.0128, 0.1275], ["O", 0.505, 0.1296, 0.6735], ["Be", 0.5959, 0.4337, 0.7296], ["O", 0.4162, 0.2795, 0.4676], ["O", 0.2807, 0.3609, 0.782], ["Be", 0.1587, 0.9781, 0.702], ["O", 0.2068, 0.8355, 0.3729], ["O", 0.0367, 0.6318, 0.7868], ["Be", 0.0408, 0.7111, 0.7316], ["O", 0.8692, 0.9814, 0.486], ["Be", 0.722, 0.4578, 0.5743], ["O", 0.9634, 0.0653, 0.3154], ["Be", 0.133, 0.7817, 0.6337], ["O", 0.2307, 0.928, 0.6556], ["Be", 0.3792, 0.2052, 0.2973], ["O", 0.1237, 0.1017, 0.5324], ["Be", 0.5147, 0.1774, 0.3562], ["O", 0.0469, 0.123, 0.7622], ["Be", 0.6792, 0.6895, 0.2827], ["Be", 0.7034, 0.1175, 0.5491], ["O", 0.758, 0.1042, 0.4537], ["Be", 0.5871, 0.7684, 0.6714], ["O", 0.6628, 0.7456, 0.3407], ["O", 0.112, 0.8628, 0.7509], ["Be", 0.6154, 0.6709, 0.7602], ["Ti", 0.1118, 0.3602, 0.4065], ["Be", 0.5528, 0.2716, 0.8222], ["O", 0.1941, 0.5612, 0.7242], ["Be", 0.7705, 0.9504, 0.8706], ["O", 0.2782, 0.145, 0.7162], ["Ti", 0.7529, 0.2242, 0.4023], ["O", 0.0069, 0.3942, 0.6521], ["Ti", 0.2232, 0.941, 0.3092], ["O", 0.5117, 0.9772, 0.8638], ["Ti", 0.0213, 0.6245, 0.5238], ["O", 0.1961, 0.8423, 0.2468], ["O", 0.8324, 0.7594, 0.4274], ["O", 0.68, 0.2928, 0.3426], ["O", 0.3106, 0.7009, 0.4718], ["Be", 0.1229, 0.1503, 0.329], ["O", 0.7456, 0.5207, 0.6994], ["Be", 0.3856, 0.9943, 0.6424], ["O", 0.3135, 0.4792, 0.4335], ["O", 0.6405, 0.8368, 0.9003], ["Be", 0.1394, 0.9828, 0.5016], ["Be", 0.613, 0.1776, 0.7315], ["Ti", 0.2493, 0.7063, 0.4043], ["Be", 0.3078, 0.5008, 0.5772], ["Be", 0.5744, 0.5929, 0.5469], ["O", 0.6739, 0.7175, 0.7029], ["O", 0.4236, 0.5667, 0.5334], ["O", 0.432, 0.565, 0.8752], ["Be", 0.9095, 0.3638, 0.5952], ["O", 0.5757, 0.5227, 0.779], ["O", 0.5973, 0.0494, 0.7658], ["Be", 0.5557, 0.9208, 0.5923], ["O", 0.3989, 0.7576, 0.3589], ["Be", 0.5209, 0.874, 0.9035], ["Be", 0.2908, 0.2467, 0.6639], ["Be", 0.7602, 0.657, 0.6742], ["O", 0.5342, 0.1257, 0.4159], ["O", 0.8902, 0.1331, 0.6789], ["O", 0.15, 0.7536, 0.5714], ["Be", 0.2033, 0.2321, 0.7435], ["O", 0.4133, 0.0756, 0.31], ["O", 0.0475, 0.6561, 0.6735], ["O", 0.4396, 0.3145, 0.2458], ["O", 0.7624, 0.367, 0.6118], ["O", 0.6026, 0.1791, 0.527], ["O", 0.1063, 0.9622, 0.437], ["O", 0.3331, 0.2572, 0.6016], ["O", 0.7798, 0.0824, 0.8447], ["O", 0.8163, 0.8186, 0.257], ["O", 0.6697, 0.2496, 0.8467], ["Be", 0.1669, 0.8125, 0.7994], ["Be", 0.6597, 0.1929, 0.6442], ["O", 0.8821, 0.2186, 0.5654], ["Be", 0.3123, 0.6044, 0.882], ["O", 0.3178, 0.8023, 0.7948], ["O", 0.0439, 0.668, 0.4493], ["O", 0.4596, 0.7626, 0.7053], ["Ti", 0.4626, 0.1388, 0.4833], ["O", 0.2933, 0.5373, 0.6362], ["O", 0.7034, 0.0338, 0.3448], ["O", 0.8623, 0.9723, 0.5928], ["Ti", 0.4898, 0.8588, 0.7709], ["Be", 0.8357, 0.098, 0.6182], ["Ti", 0.9673, 0.1636, 0.8177], ["O", 0.5547, 0.2736, 0.7584], ["Be", 0.6795, 0.7018, 0.405], ["O", 0.1677, 0.2725, 0.6798], ["O", 0.7153, 0.7328, 0.5334], ["O", 0.5928, 0.5278, 0.4052], ["O", 0.9738, 0.8484, 0.5273], ["Be", 0.1513, 0.3778, 0.6407], ["O", 0.2148, 0.1107, 0.2955], ["O", 0.9122, 0.9688, 0.8541], ["O", 0.4777, 0.3649, 0.6808], ["O", 0.933, 0.2514, 0.37], ["Ti", 0.6987, 0.4685, 0.3545], ["O", 0.7574, 0.2745, 0.7007], ["Be", 0.0863, 0.5419, 0.6771], ["Ti", 0.404, 0.3744, 0.4109], ["Be", 0.0317, 0.3255, 0.5353], ["Ti", 0.0947, 0.5037, 0.7892], ["O", 0.8461, 0.5798, 0.5444], ["Be", 0.015, 0.113, 0.6952], ["O", 0.0844, 0.2533, 0.8733], ["O", 0.2947, 0.9857, 0.5103], ["O", 0.8393, 0.3869, 0.435], ["Be", 0.9174, 0.9008, 0.6353], ["Be", 0.8451, 0.8244, 0.4856], ["Be", 0.9011, 0.2675, 0.7038], ["O", 0.2091, 0.879, 0.8605], ["Be", 0.8648, 0.1119, 0.3373], ["Be", 0.4789, 0.3728, 0.6173], ["O", 0.6758, 0.0775, 0.6159], ["O", 0.3655, 0.7534, 0.9004], ["O", 0.1666, 0.3495, 0.5714], ["Be", 0.7037, 0.857, 0.5678], ["Be", 0.3275, 0.6216, 0.6884], ["Be", 0.9289, 0.9166, 0.2995], ["O", 0.0189, 0.8644, 0.328], ["Be", 0.6998, 0.9455, 0.476], ["O", 0.6742, 0.5347, 0.2898], ["O", 0.5892, 0.8022, 0.6133], ["O", 0.4534, 0.2944, 0.3535], ["O", 0.0153, 0.4658, 0.5448], ["Ti", 0.4213, 0.4247, 0.8267], ["O", 0.4137, 0.9186, 0.5949], ["O", 0.6225, 0.8126, 0.4341], ["Be", 0.4402, 0.2135, 0.7089], ["O", 0.1042, 0.5233, 0.3877], ["O", 0.1974, 0.2743, 0.3711], ["Be", 0.7792, 0.4154, 0.6742], ["O", 0.965, 0.3167, 0.7717], ["O", 0.0299, 0.9873, 0.6746], ["Be", 0.2966, 0.8834, 0.5541], ["O", 0.593, 0.4776, 0.5791], ["Be", 0.9654, 0.9971, 0.5405], ["Be", 0.9047, 0.129, 0.4696], ["Be", 0.5416, 0.4712, 0.2536], ["O", 0.8558, 0.7416, 0.627], ["Ti", 0.5891, 0.8515, 0.3651], ["O", 0.0374, 0.2776, 0.4727], ["O", 0.5373, 0.6073, 0.2442], ["Be", 0.3658, 0.5965, 0.4798], ["Be", 0.5552, 0.7131, 0.8618], ["Be", 0.9568, 0.5277, 0.4079], ["Be", 0.2123, 0.2323, 0.5639], ["Be", 0.3466, 0.8616, 0.8607], ["O", 0.8816, 0.5804, 0.3656], ["Be", 0.6459, 0.0952, 0.8326], ["O", 0.5787, 0.7608, 0.8001], ["O", 0.6421, 0.9478, 0.5336], ["O", 0.1708, 0.5151, 0.8546], ["Ti", 0.0122, 0.8068, 0.4016], ["O", 0.4514, 0.2952, 0.8558], ["Be", 0.8497, 0.7238, 0.5629], ["H", 0.8259, 0.8335, 0.2181], ["H", 0.1045, 0.7632, 0.2394], ["H", 0.4968, 0.6375, 0.2163], ["H", 0.3732, 0.2869, 0.2162], ["H", 0.6819, 0.265, 0.8855], ["H", 0.1232, 0.3562, 0.8728], ["H", 0.957, 0.9139, 0.851], ["H", 0.2193, 0.9695, 0.8673]]}, "structure_after_r2scan": {"lattice_angstrom": [[11.0, 0.0, 0.0], [-5.5, 9.526, 0.0], [0.0, 0.0, 24.378]], "sites_fractional": [["Mo", 0.0604, 0.598, 0.0645], ["S", 0.7267, 0.2652, 0.0], ["S", 0.7277, 0.2657, 0.1283], ["Mo", 0.2272, 0.9316, 0.0651], ["S", 0.8946, 0.5989, 0.0001], ["S", 0.894, 0.598, 0.1287], ["Mo", 0.0604, 0.0981, 0.0643], ["S", 0.7289, 0.7641, 0.0007], ["S", 0.7271, 0.765, 0.1279], ["Mo", 0.2262, 0.4307, 0.0645], ["S", 0.8941, 0.0977, 0.9997], ["S", 0.8935, 0.098, 0.1283], ["Mo", 0.3921, 0.7646, 0.0644], ["S", 0.0602, 0.4313, 0.0], ["S", 0.0595, 0.4304, 0.1284], ["Mo", 0.3941, 0.2652, 0.0645], ["S", 0.0612, 0.9315, 0.0005], ["S", 0.0604, 0.932, 0.129], ["Mo", 0.5606, 0.5985, 0.0642], ["S", 0.2275, 0.2647, 0.0003], ["S", 0.2269, 0.2646, 0.1286], ["Mo", 0.7281, 0.9316, 0.0641], ["S", 0.3923, 0.5978, 0.001], ["S", 0.3928, 0.5981, 0.1281], ["Mo", 0.5601, 0.0998, 0.0647], ["S", 0.2257, 0.7652, 0.0007], ["S", 0.2266, 0.7639, 0.1286], ["Mo", 0.7277, 0.4322, 0.0641], ["S", 0.393, 0.0983, 0.0004], ["S", 0.3941, 0.099, 0.1291], ["Mo", 0.8946, 0.7648, 0.0647], ["S", 0.5604, 0.4319, 0.9999], ["S", 0.5622, 0.4334, 0.1278], ["Mo", 0.8934, 0.2642, 0.064], ["S", 0.56, 0.933, 0.0016], ["S", 0.5606, 0.9319, 0.1282], ["O", 0.523, 0.1495, 0.6728], ["Be", 0.6149, 0.4538, 0.7291], ["O", 0.4361, 0.3006, 0.4677], ["O", 0.2956, 0.3774, 0.7837], ["Be", 0.1766, 0.995, 0.7028], ["O", 0.2248, 0.8502, 0.3725], ["O", 0.0545, 0.6466, 0.7871], ["Be", 0.0597, 0.7269, 0.7321], ["O", 0.8869, 0.9991, 0.4857], ["Be", 0.7396, 0.4747, 0.5738], ["O", 0.9789, 0.0779, 0.3179], ["Be", 0.1501, 0.7987, 0.6338], ["O", 0.2488, 0.9446, 0.6562], ["Be", 0.3935, 0.2209, 0.2986], ["O", 0.142, 0.1191, 0.532], ["Be", 0.5325, 0.1964, 0.3567], ["O", 0.0643, 0.1392, 0.763], ["Be", 0.6971, 0.7068, 0.2815], ["Be", 0.7212, 0.1355, 0.5494], ["O", 0.7751, 0.1198, 0.4518], ["Be", 0.6067, 0.7864, 0.671], ["O", 0.6852, 0.7667, 0.3392], ["O", 0.1293, 0.8786, 0.752], ["Be", 0.6371, 0.6922, 0.7596], ["Ti", 0.1295, 0.377, 0.4059], ["Be", 0.5725, 0.2912, 0.8222], ["O", 0.2139, 0.5795, 0.724], ["Be", 0.7903, 0.9672, 0.8679], ["O", 0.2963, 0.1631, 0.7169], ["Ti", 0.7712, 0.2431, 0.4016], ["O", 0.0251, 0.4115, 0.6521], ["Ti", 0.2422, 0.9573, 0.3097], ["O", 0.5304, 0.9924, 0.8638], ["Ti", 0.0393, 0.6421, 0.5234], ["O", 0.2194, 0.8594, 0.2466], ["O", 0.8509, 0.7779, 0.4266], ["O", 0.6972, 0.3106, 0.3426], ["O", 0.3295, 0.7202, 0.472], ["Be", 0.1385, 0.1637, 0.3309], ["O", 0.765, 0.5389, 0.6992], ["Be", 0.4037, 0.0124, 0.6425], ["O", 0.3319, 0.4993, 0.4326], ["O", 0.662, 0.8567, 0.8996], ["Be", 0.1588, 0.0014, 0.5007], ["Be", 0.6312, 0.1974, 0.7316], ["Ti", 0.269, 0.7219, 0.4039], ["Be", 0.3254, 0.5186, 0.5769], ["Be", 0.5924, 0.6104, 0.5469], ["O", 0.6957, 0.7375, 0.7021], ["O", 0.4417, 0.5844, 0.5331], ["O", 0.4553, 0.5869, 0.8739], ["Be", 0.9277, 0.3813, 0.5948], ["O", 0.5945, 0.543, 0.7781], ["O", 0.6119, 0.068, 0.7657], ["Be", 0.5731, 0.9378, 0.5921], ["O", 0.4185, 0.7741, 0.3579], ["Be", 0.5402, 0.8912, 0.9056], ["Be", 0.308, 0.265, 0.6646], ["Be", 0.7811, 0.6756, 0.6736], ["O", 0.5521, 0.1449, 0.4161], ["O", 0.9074, 0.1496, 0.6794], ["O", 0.1672, 0.7722, 0.5712], ["Be", 0.2206, 0.2495, 0.7447], ["O", 0.4314, 0.0934, 0.3109], ["O", 0.0662, 0.6728, 0.6737], ["O", 0.4483, 0.3301, 0.2471], ["O", 0.7813, 0.3853, 0.6116], ["O", 0.623, 0.1996, 0.5268], ["O", 0.1275, 0.9822, 0.4356], ["O", 0.35, 0.2747, 0.6022], ["O", 0.7968, 0.0983, 0.8424], ["O", 0.835, 0.8364, 0.2557], ["O", 0.6875, 0.2663, 0.8466], ["Be", 0.182, 0.8259, 0.8006], ["Be", 0.6775, 0.2105, 0.6442], ["O", 0.8998, 0.236, 0.5646], ["Be", 0.3345, 0.6238, 0.8828], ["O", 0.336, 0.815, 0.7956], ["O", 0.061, 0.6845, 0.4486], ["O", 0.4798, 0.78, 0.7055], ["Ti", 0.4817, 0.1588, 0.4835], ["O", 0.3111, 0.5555, 0.6359], ["O", 0.7208, 0.0529, 0.3435], ["O", 0.8812, 0.9897, 0.5926], ["Ti", 0.5087, 0.8774, 0.7711], ["Be", 0.8537, 0.1144, 0.6186], ["Ti", 0.9848, 0.1821, 0.8182], ["O", 0.5733, 0.2933, 0.7585], ["Be", 0.6988, 0.7212, 0.4039], ["O", 0.1853, 0.291, 0.6807], ["O", 0.7331, 0.7497, 0.5329], ["O", 0.6117, 0.5473, 0.4034], ["O", 0.9915, 0.8652, 0.5259], ["Be", 0.1689, 0.3948, 0.6409], ["O", 0.2302, 0.1253, 0.2969], ["O", 0.9355, 0.9863, 0.854], ["O", 0.4953, 0.3842, 0.6812], ["O", 0.9517, 0.2706, 0.3687], ["Ti", 0.7151, 0.4866, 0.3533], ["O", 0.7761, 0.2927, 0.701], ["Be", 0.1059, 0.5593, 0.677], ["Ti", 0.4222, 0.3934, 0.4107], ["Be", 0.0505, 0.3431, 0.5348], ["Ti", 0.1172, 0.5221, 0.7898], ["O", 0.8633, 0.5966, 0.5434], ["Be", 0.0318, 0.1292, 0.696], ["O", 0.0911, 0.2703, 0.8771], ["O", 0.3135, 0.0045, 0.5098], ["O", 0.8592, 0.4045, 0.4352], ["Be", 0.9365, 0.9187, 0.6352], ["Be", 0.8628, 0.842, 0.4848], ["Be", 0.9195, 0.2849, 0.7041], ["O", 0.226, 0.8897, 0.8612], ["Be", 0.8824, 0.1292, 0.3374], ["Be", 0.4965, 0.39, 0.6177], ["O", 0.6939, 0.0951, 0.6159], ["O", 0.384, 0.771, 0.9025], ["O", 0.1845, 0.3667, 0.5712], ["Be", 0.7224, 0.8747, 0.5674], ["Be", 0.3467, 0.6402, 0.6881], ["Be", 0.9456, 0.9305, 0.3005], ["O", 0.037, 0.8781, 0.3276], ["Be", 0.7171, 0.9627, 0.4753], ["O", 0.6906, 0.5511, 0.2874], ["O", 0.6076, 0.8196, 0.6129], ["O", 0.4709, 0.312, 0.3535], ["O", 0.0352, 0.4845, 0.5448], ["Ti", 0.442, 0.4448, 0.8263], ["O", 0.4318, 0.9372, 0.5945], ["O", 0.6405, 0.8294, 0.4329], ["Be", 0.4583, 0.2325, 0.709], ["O", 0.1219, 0.5407, 0.387], ["O", 0.2157, 0.2909, 0.3713], ["Be", 0.799, 0.4339, 0.6741], ["O", 0.9865, 0.3358, 0.772], ["O", 0.0478, 0.0045, 0.6751], ["Be", 0.3143, 0.9016, 0.5537], ["O", 0.6108, 0.495, 0.5792], ["Be", 0.984, 0.0139, 0.54], ["Be", 0.9215, 0.1468, 0.4697], ["Be", 0.5532, 0.4863, 0.2538], ["O", 0.8769, 0.7599, 0.6262], ["Ti", 0.6088, 0.8704, 0.364], ["O", 0.0544, 0.2952, 0.4722], ["O", 0.554, 0.6247, 0.2429], ["Be", 0.3847, 0.6152, 0.4796], ["Be", 0.5796, 0.734, 0.8609], ["Be", 0.9749, 0.5453, 0.4074], ["Be", 0.2298, 0.2492, 0.564], ["Be", 0.3652, 0.8768, 0.8618], ["O", 0.8975, 0.5958, 0.3651], ["Be", 0.6621, 0.1116, 0.8323], ["O", 0.6037, 0.7839, 0.7996], ["O", 0.6605, 0.966, 0.533], ["O", 0.1929, 0.5344, 0.8555], ["Ti", 0.0315, 0.8244, 0.4018], ["O", 0.474, 0.3178, 0.8565], ["Be", 0.8682, 0.7412, 0.5621], ["H", 0.8654, 0.8268, 0.2198], ["H", 0.1345, 0.7697, 0.2434], ["H", 0.4909, 0.6498, 0.2264], ["H", 0.3778, 0.2997, 0.2189], ["H", 0.7001, 0.2816, 0.8856], ["H", 0.1367, 0.3738, 0.8751], ["H", 0.9639, 0.9316, 0.8325], ["H", 0.2178, 0.9679, 0.8737]]}, "definitions": "The barrier for holes is the channel's valence edge less the insulator's, and that for electrons is the insulator's conduction edge less the channel's. By our own rule, the glass's valence edge passes over one filled level for every 20 anions, which in oxides usually puts it 0.2 to 0.7 eV under the highest, and with nitrogen can put it further. Its conduction edge passes over up to as many empty levels that are spread over fewer than ten atoms.", "run_times": ["r²SCAN and HSE06 on the channel in our DFT code, 2 runs (3 to 12 atoms): 8 to 30 s each on 16 vCPUs (AMD EPYC, Intel Xeon).", "melt, quench and vibrations of the glass with PET-MAD, 6 runs (132 atoms): 2,782 to 10,249 s each on 4 vCPUs (AMD EPYC).", "r²SCAN relaxation of the glass in our DFT code, 6 runs (132 atoms): 163 to 365 s each on 16 vCPUs (AMD EPYC, Intel Xeon).", "levels of the glass in our DFT code, once with HSE06 and twice with dielectric-dependent PBE0, 6 runs (132 atoms): 193 to 381 s each on 16 vCPUs (AMD EPYC).", "melt and quench of the film with PET-MAD, 16 runs (166 atoms): 1,348 to 3,224 s each on 4 vCPUs (AMD EPYC, Intel Xeon).", "relaxation of the sheet on the film with PET-MAD and D3, 16 runs (202 atoms): 436 to 1,002 s each on 4 vCPUs (AMD EPYC, Intel Xeon).", "r²SCAN+rVV10 relaxation of the stack in our DFT code, 16 runs (202 atoms): 57 to 118 s each on 16 vCPUs (AMD EPYC, Intel Xeon)."]}